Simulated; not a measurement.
{"formula": "Ba2Ti5O9", "space_group": "Pmm2", "property": "electric field gradients and quadrupole couplings", "method": {"name": "r²SCAN+U (U = 1.4 eV on Ti)", "program": "dft", "known_error": "In our tests on 74 crystals, none a known magnet or with a U, 83 quadrupole couplings lay typically 10% from the measured ones, but small ones can be far off, and in four salts with nearly degenerate d orbitals Fe's Mössbauer splittings were mostly 1.6 to 3 times too large."}, "notes": ["The gradients are for atoms at rest. Vzz is the tensor's principal value of largest size. A coupling is the size of eQVzz/h, for the isotope's tabulated quadrupole moment Q (Stone, IAEA, INDC(NDS)-0833, 2021). A site's number counts its element's sites in the structure's order.", "The gradients are those of the magnetic state, whose order, uneven filling of the orbitals or slight distortion can give a site a gradient or an asymmetry that the structure's symmetry forbids. Where it makes a site's atoms differ, the largest is given. An NQR line leaves out the hyperfine field of that order, which would split it.", "The remaining notes are on the crystal's structure and ground state.", "r²SCAN+U can choose the wrong magnetic order, or give one to a crystal that really has none.", "A U can give moments to a compound with one d electron that really has none, as it does the metal SrVO₃, and VO₂, whose ions really pair.", "With a U, an order of the d orbitals can distort a crystal far more than it really does."], "caution": "The crystal's structure or ground state is in some doubt; see the notes after the results.", "values": {"sites": {"Ba": {"Vzz_1e21_V_per_m2": -1.93, "asymmetry": 0.37, "isotope": "137Ba", "quadrupole_coupling_size_MHz": 11.0, "highest_NQR_line_MHz": 5.63}, "Ti1": {"Vzz_1e21_V_per_m2": -0.98, "asymmetry": 0.31, "Vzz_axis": "along c (towards a neighbouring O)", "isotope": "49Ti", "quadrupole_coupling_size_MHz": 5.87, "highest_NQR_line_MHz": 1.25}, "Ti2": {"Vzz_1e21_V_per_m2": -1.7, "asymmetry": 0.64, "Vzz_axis": "along b (towards a neighbouring O)", "isotope": "49Ti", "quadrupole_coupling_size_MHz": 10.1, "highest_NQR_line_MHz": 2.08}, "Ti3": {"Vzz_1e21_V_per_m2": -1.3, "asymmetry": 0.52, "Vzz_axis": "along b (towards a neighbouring O)", "isotope": "49Ti", "quadrupole_coupling_size_MHz": 7.76, "highest_NQR_line_MHz": 1.62}, "Ti4": {"Vzz_1e21_V_per_m2": 1.93, "asymmetry": 0.16, "Vzz_axis": "towards a neighbouring O", "isotope": "49Ti", "quadrupole_coupling_size_MHz": 11.5, "highest_NQR_line_MHz": 2.47}, "O1": {"Vzz_1e21_V_per_m2": -4.2, "asymmetry": 0.02, "isotope": "17O", "quadrupole_coupling_size_MHz": 2.6, "highest_NQR_line_MHz": 0.781}, "O2": {"Vzz_1e21_V_per_m2": 3.41, "asymmetry": 0.03, "isotope": "17O", "quadrupole_coupling_size_MHz": 2.11, "highest_NQR_line_MHz": 0.634}, "O3": {"Vzz_1e21_V_per_m2": 2.32, "asymmetry": 0.03, "isotope": "17O", "quadrupole_coupling_size_MHz": 1.44, "highest_NQR_line_MHz": 0.431}, "O4": {"Vzz_1e21_V_per_m2": -3.7, "asymmetry": 0.31, "isotope": "17O", "quadrupole_coupling_size_MHz": 2.29, "highest_NQR_line_MHz": 0.674}, "O5": {"Vzz_1e21_V_per_m2": -3.73, "asymmetry": 0.21, "isotope": "17O", "quadrupole_coupling_size_MHz": 2.31, "highest_NQR_line_MHz": 0.687}, "O6": {"Vzz_1e21_V_per_m2": 2.78, "asymmetry": 0.14, "isotope": "17O", "quadrupole_coupling_size_MHz": 1.72, "highest_NQR_line_MHz": 0.515}}}, "structure": {"cell": {"a": 4.041, "b": 12.231, "c": 4.023}, "sites": [["Ba", "2g", 0, 0.3349, 0], ["Ti", "1a", 0, 0, 0.4984], ["Ti", "1c", 0.5, 0, 0.9988], ["Ti", "1d", 0.5, 0.5, 0.4855], ["Ti", "2h", 0.5, 0.1779, 0.4997], ["O", "1a", 0, 0, 0.9997], ["O", "1b", 0, 0.5, 0.511], ["O", "1d", 0.5, 0.5, 0.0204], ["O", "2g", 0, 0.1681, 0.5046], ["O", "2h", 0.5, 0.1683, 0.0076], ["O", "2h", 0.5, 0.3379, 0.5106]], "relaxed_in": "r²SCAN+U (U = 1.4 eV on Ti)", "starting_structure": "a calculated one, made by putting other elements into a structure from the Materials Project or the Crystallography Open Database and relaxing it with the learned potential PET-OMat"}, "ground_state": {"method": "r²SCAN+U", "program": "dft", "energy_above_hull_meV_per_atom": 40, "magnetic_order": "antiferromagnetic"}, "notes_on_the_results": {"notes": ["The remaining notes are on the crystal's structure and ground state.", "The crystal's relaxation began in space group P4/mmm with 16 atoms in the primitive cell, and didn't keep that symmetry.", "The lowest calculated mixture of competing phases rests on the fitted energy of Ti, with which that metal's compounds are usually off by 0.1 eV for each of its atoms, and seldom by over 0.3. Alloys and other metal-rich compounds of Ti are left out in r²SCAN+U, and one of them might lower the mixture.", "Against the structure on which the magnetic orders were first compared, the lowest one's relaxation shifts atoms by up to 0.07 Å.", "The electrons with a U may settle in several states, and this is the lowest that a search found in this cell."]}, "run_times": {"this_property": ["r²SCAN+U single point with electric field gradients (32 atoms, 216 k-points, spin-polarised): 1.8 min on 16 vCPUs (AMD EPYC)."]}}